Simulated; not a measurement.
{"subject": "Segregation of Ni in place of Si to the (110) twin boundary of NiSi (MnP type)", "series": ["Guests in place of Si at the (110) twin boundary of NiSi (MnP type), in which the guest changes", "Ni in place of Si at the grain boundaries of NiSi (MnP type), in which the boundary changes"], "method": "Plane-wave PAW r²SCAN in our DFT code, at a cutoff of 480 eV, with no spin–orbit coupling, zero-point energy or entropy. The periodic cell has 144 sites and one guest for every 0.68 nm² of the boundary, 8.3 Å from its images. Its size is fixed, and its second boundary, whose atoms are held, is 12.5 Å away. The learned potential PET-MAD proposed forms at the boundary from 42 starts. r²SCAN relaxed 5 of those forms, mostly the likeliest to be lowest. The perfect crystal, in a cell of 96 sites, was searched likewise. A guest beside a vacancy wasn't tried, and a large one may lie lower there. Relaxations ran to 0.015 eV/Å, looser than the program's default, on 6 k-points with a Gaussian smearing of 0.25 eV. Each energy is a single point on 36 k-points, at a smearing of 0.15 eV, with a search for lower electronic states, extrapolated to no smearing. In those the program solves a few k-points and interpolates to the rest, which isn't its default, and the search's trials take a coarser mesh. The other cells' meshes are about as dense. The other methods are such single points on r²SCAN's lowest structures, scaled to their own volume of NiSi: PBEsol (360 eV, lengths × 0.9978) and RPBE (360 eV, lengths × 1.0162). Neighbours are an element's atoms up to 1.25 times as far as its nearest. A segregation energy is a form's energy less that of the guest's lowest form in the perfect crystal, so a negative one means that the boundary binds it. Whether the guest would dissolve or precipitate isn't tested.", "known_errors": "In our tests on 6 cases in conducting compounds, twice the area moved the lowest segregation energy by 0.03 eV on average (3% of the mean size, and at most 0.05 eV), and the change in the work of separation by 0.02 eV on average (2% of the mean size, and at most 0.03 eV). Harder searches on other potentials found a form over 0.05 eV lower, in the bulk or at the boundary, in 1 of 20 random cases, and on the faces in 1 of 20. The wider cells were of NiAl, RuAl and TiN, the searches were in those, ZrN and TaN, and neither had a silicide or an antisite.", "lab_check": "Too few measurements could be compared to pass or fail our segregation energies in conducting compounds. Against the only one, a loosely measured free energy in NiAl, r²SCAN bound the guest too strongly, by 438% of the measured size.", "clean_boundary": {"method": "r²SCAN", "crystal": "MnP type", "disorientation_deg": 66.63, "energy_J_m2": 0.647, "excess_volume_A": -0.05, "work_of_separation_J_m2": 3.24, "roomiest_hole_radius_A": 1.94, "roomiest_hole_radius_in_the_bulk_A": 1.93, "repeat_in_coincidence_cells": 1, "found_by": "A search of 999 trials on interatomic potentials, ranked by the learned PET-MAD, varied the grains' slide, the boundary's number of atoms and its repeat, at the crystal's composition. r²SCAN relaxed the lowest candidates, and this is the lowest of those that ended soundly, or the simplest that ties with it."}, "in_the_perfect_crystal": [{"form": "in place of Si", "r²SCAN": {"site_without_the_guest": {"neighbours": "6 Ni at a mean 2.34 Å and 4 Si at a mean 2.91 Å", "Voronoi_volume_A3": 12.3}, "guest_to_neighbours_A": {"Si": [2.38, 2.38, 2.92], "Ni": [2.41, 2.41, 2.43, 2.46, 2.54, 2.54]}, "guest_Voronoi_volume_A3": 12.7, "largest_move_of_the_host_A": 0.19, "guest_Bader_charge_e": -0.09}}], "at_the_boundary": [{"form": "in place of Si, 0.4 Å from the plane (the tightest site)", "such_places_per_nm2": 5.88, "r²SCAN": {"site_without_the_guest": {"neighbours": "7 Ni at a mean 2.44 Å and 3 Si at a mean 2.59 Å", "Voronoi_volume_A3": 11.8}, "guest_to_neighbours_A": {"Si": [2.27, 2.33, 2.39], "Ni": [2.44, 2.49, 2.5, 2.5, 2.56, 2.59, 2.69]}, "guest_Voronoi_volume_A3": 11.8, "largest_move_of_the_host_A": 0.22, "guest_Bader_charge_e": -0.21, "segregation_energy_eV": -1.03}}, {"form": "in place of Si, 1.0 Å from the plane", "such_places_per_nm2": 5.88, "r²SCAN": {"site_without_the_guest": {"neighbours": "5 Ni at a mean 2.30 Å and 3 Si at a mean 2.55 Å", "Voronoi_volume_A3": 12.1}, "guest_to_neighbours_A": {"Si": [2.3, 2.35, 2.44], "Ni": [2.33, 2.35, 2.39, 2.49, 2.5]}, "guest_Voronoi_volume_A3": 11.8, "largest_move_of_the_host_A": 0.22, "guest_Bader_charge_e": -0.2, "segregation_energy_eV": -0.65}}, {"form": "in place of Si, 1.9 Å from the plane", "such_places_per_nm2": 5.88, "r²SCAN": {"site_without_the_guest": {"neighbours": "6 Ni at a mean 2.33 Å and 3 Si at a mean 2.80 Å", "Voronoi_volume_A3": 12.0}, "guest_to_neighbours_A": {"Si": [2.35, 2.39], "Ni": [2.4, 2.4, 2.41, 2.45, 2.48, 2.51]}, "guest_Voronoi_volume_A3": 12.3, "largest_move_of_the_host_A": 0.29, "guest_Bader_charge_e": -0.12, "segregation_energy_eV": -0.35}}, {"form": "in place of Si, 3.3 Å from the plane", "such_places_per_nm2": 5.88, "r²SCAN": {"site_without_the_guest": {"neighbours": "6 Ni at a mean 2.34 Å and 4 Si at a mean 2.88 Å", "Voronoi_volume_A3": 12.2}, "guest_to_neighbours_A": {"Si": [2.27, 2.45], "Ni": [2.39, 2.45, 2.46, 2.49, 2.51, 2.51]}, "guest_Voronoi_volume_A3": 12.5, "largest_move_of_the_host_A": 0.24, "guest_Bader_charge_e": -0.12, "segregation_energy_eV": -0.15}}, {"form": "in place of Si, 2.2 Å from the plane (the roomiest site)", "such_places_per_nm2": 5.88, "r²SCAN": {"site_without_the_guest": {"neighbours": "6 Ni at a mean 2.36 Å and 4 Si at a mean 2.88 Å", "Voronoi_volume_A3": 12.5}, "guest_to_neighbours_A": {"Si": [2.37, 2.43, 2.72], "Ni": [2.38, 2.4, 2.49, 2.54, 2.56, 2.58]}, "guest_Voronoi_volume_A3": 12.8, "largest_move_of_the_host_A": 0.22, "guest_Bader_charge_e": -0.1, "segregation_energy_eV": -0.14}}], "lowest_form": {"segregation_energy_eV": {"r²SCAN": -1.03, "PBEsol": -1.01, "RPBE": -0.93}, "agreement": "The methods agree on the sign. In r²SCAN, PBEsol and RPBE the boundary binds the guest. They span 0.10 eV, or 10% of the largest.", "second_code": "On the same structures and the relaxations' k-points, VASP's r²SCAN differs from our DFT code's by -0.018 eV, or 1.7% of the value."}, "cohesion": {"method": "The cell is parted at a cut whose work is within 3% of the least that was found for the clean boundary, by 13 Å of vacuum, with a dipole correction, and relaxed. The change in the work of separation is the guest's energy on the faces less that in its lowest form at the boundary (Rice and Wang's measure), so a positive one strengthens it and a negative one embrittles it. This is ideal brittle parting, with no plasticity, and it matters only as far as the guest gathers there. r²SCAN relaxed 3 of the potential's forms on the faces.", "lab_check": "Too few measurements could be compared to pass or fail our changes to cohesion in conducting compounds. r²SCAN had the right sign for 0 of 2 guests that mechanical tests find to strengthen NiAl's boundaries, or for 2 of 2 with the guest left where the cut finds it. No other compound was checked.", "doubts": ["Some of these results are doubtful; see the notes after them."], "with_the_guest_in_its_lowest_form_on_or_just_under_either_face": {"form": "in place of Si, 0.8 Å beneath the outermost plane of a face that ends in Ni and Si, though open to the vacuum", "r²SCAN": {"site_without_the_guest": {"neighbours": "5 Ni at a mean 2.30 Å and 2 Si at a mean 2.54 Å"}, "guest_off_that_site_A": 0.62, "guest_to_neighbours_A": {"Si": [2.23, 2.28, 2.34, 2.74], "Ni": [2.44, 2.49, 2.58, 2.62, 2.66]}, "largest_move_of_the_host_A": 1.27, "guest_Bader_charge_e": -0.2, "change_in_work_function_eV": -0.04}}, "with_the_guest_left_where_that_cut_finds_it": {"form": "0.2 Å beneath the outermost plane of a face that ends in Ni and Si, with one Si site left empty on the other face", "r²SCAN": {"site_without_the_guest": {"neighbours": "4 Ni at a mean 2.40 Å and 2 Si at a mean 2.50 Å"}, "guest_to_neighbours_A": {"Si": [2.22, 2.25, 2.3], "Ni": [2.44, 2.47, 2.49, 2.51, 2.9]}, "largest_move_of_the_host_A": 0.32, "guest_Bader_charge_e": -0.26, "change_in_work_function_eV": 0.04, "segregation_energy_eV": -0.58}, "change_in_work_of_separation_eV_per_guest": {"r²SCAN": 0.45, "PBEsol": 0.33, "RPBE": 0.3}}, "notes_on_the_results": {"doubts": ["A form that counts on the faces moves three or more of the host's atoms by over 0.6 Å in this narrow cell, so its energy may depend on the coverage. ", "So its faces are metastable, and the value of a guest that disturbs them is unsure by up to about 0.3 eV."]}}, "structure": {"about": "The lowest form at the boundary, relaxed in r²SCAN, in Å, from the guest outwards. The boundary is normal to z.", "cell": [[5.569, 6.108, 0.0], [-5.569, 6.108, 0.0], [0.0, 0.0, 25.082]], "atoms": "Ni 0.00 0.00 0.00; Si -1.90 -0.68 1.03; Si 0.88 0.84 2.00; Si 0.72 2.17 -0.70; Ni 2.29 0.82 0.20; Ni -0.63 -2.40 0.20; Ni 1.54 -1.64 -1.08; Ni -1.44 1.69 -1.16; Ni -1.32 1.55 1.56; Ni 1.50 -1.44 1.54; Ni -0.63 -0.51 -2.57; Ni -0.61 -0.60 2.97; Si -1.84 -2.23 -1.72; Si 2.69 0.13 -2.01; Si -0.06 1.70 -3.05; Si -2.84 0.13 -2.04; Ni -3.42 0.75 0.18; Si -0.02 -2.89 2.43; Ni -0.62 3.80 0.18; Si 3.64 -0.71 1.15; Si 0.82 -3.80 -0.79; Si 0.90 -1.92 -3.42; Si -0.03 3.25 2.43; Si -2.79 2.99 0.59; Si 2.81 3.00 0.56; Ni 2.16 2.42 -2.61; Ni 1.48 0.30 -3.99; Si -1.86 1.13 3.82; Ni 2.18 2.54 2.87; Ni 1.49 0.39 4.29; Ni -4.09 -1.42 1.50; Si -2.81 -1.33 3.41; Si 2.77 -1.33 3.45; Si -1.91 3.88 -1.75; Ni 1.52 4.42 -1.11; Ni -1.30 -4.53 -1.17; Si -1.89 -0.44 -4.46; Ni -1.30 -2.70 -3.97; Ni -1.24 -4.63 1.51; Ni 2.15 -3.67 -2.70; Ni 2.19 -3.56 2.94; Si -4.65 0.83 2.11; Ni -1.29 -2.73 4.36; Si -0.01 -1.02 5.23; Si -0.04 -4.42 -3.10; Ni -1.29 3.42 -3.98; Si 3.69 1.15 3.81; Si 0.92 4.16 -3.43; Ni -0.61 1.27 -5.34; Si 0.92 2.64 4.82; Ni 4.96 -0.54 -2.56; Ni -1.28 3.37 4.39; Ni -4.08 0.28 -4.01; Si 3.67 -0.43 -4.46; Ni 4.98 -0.58 3.05; Ni -0.60 1.23 5.76; Si 2.75 2.01 -4.87; Ni -4.06 0.39 4.35; Si 0.04 5.99 -0.26; Si -2.81 2.00 -4.90; Si 0.90 -3.46 4.84; Ni 2.17 -1.85 -5.39; Si 0.91 -0.13 -6.27; Ni 2.18 -1.76 5.71; Si -0.03 -2.56 -5.88; Ni -3.40 -1.85 -5.39; Si 2.75 0.51 6.23; Ni -3.38 -1.76 5.70; Si -2.79 0.51 6.25; Si -0.02 3.54 -5.88; Ni -1.29 -0.84 -6.77; Ni -0.62 -4.84 -5.35; Ni 1.49 2.14 -6.81; Si 0.00 5.08 5.27; Ni -1.28 -0.89 7.17; Si -1.87 2.94 6.64; Ni -0.61 -4.88 5.76; Si -1.87 -3.16 6.63; Ni 1.51 2.23 7.13; Si -1.87 1.42 -7.26; Si -4.66 -0.13 -6.27; Si 0.91 -1.62 7.62; Ni 1.49 -3.96 -6.82; Ni 4.28 -0.85 -6.76; Si 0.00 0.81 8.06; Ni 1.51 -3.89 7.13; Si 3.69 1.42 -7.26; Ni 4.28 -0.89 7.17; Ni 2.18 0.00 -8.19; Si 2.77 -2.26 -7.70; Si -2.80 -2.26 -7.70; Ni -0.61 -2.98 -8.15; Si -0.02 -0.75 -8.71; Ni -0.61 3.13 -8.15; Ni 2.18 0.09 8.51; Ni -3.39 0.00 -8.19; Si 0.92 4.49 7.62; Ni -0.60 -3.04 8.55; Ni -0.60 3.07 8.55; Ni -3.38 0.09 8.52; Si 0.93 1.73 -9.08; Ni -1.27 0.98 -9.49; Si 0.00 -5.30 8.06; Si -1.85 -1.32 9.44; Si 2.77 2.31 9.08; Si -2.80 2.31 9.08; Ni 1.49 -2.15 -9.62; Ni -1.29 0.90 9.98; Si 0.93 -4.38 -9.08; Ni 1.51 -2.06 9.85; Si -0.02 5.36 -8.71; Si 3.72 -1.32 9.44; Ni 4.29 0.99 -9.49; Ni 1.49 3.96 -9.62; Si 0.94 0.22 10.48; Si -1.84 -2.83 -10.11; Ni 1.51 4.04 9.85; Si -1.84 3.28 -10.12; Si -2.78 -0.44 -10.43; Si 2.79 -0.44 -10.43; Ni 4.28 0.90 9.98; Si 0.00 2.61 10.79; Ni -0.62 -1.08 -11.05; Si 0.00 -3.50 10.79; Ni 2.22 1.82 -11.02; Si 0.07 1.10 -11.39; Si -4.63 0.22 10.48; Ni -0.56 -1.24 11.39; Ni -3.35 1.82 -11.02; Ni 2.16 1.97 11.42; Ni -3.41 1.97 11.42; Ni -0.62 5.03 -11.05; Si -2.71 -1.95 11.75; Si 2.86 -1.95 11.75; Si 0.87 -2.60 -11.95; Ni -0.56 4.87 11.39; Si 0.07 -5.01 -11.39; Ni 1.53 -0.38 -12.35; Si -1.91 0.46 12.31; Si 0.87 3.51 -11.95; Ni -1.26 2.68 -12.37; Si 3.66 0.46 12.31; Ni -1.26 -3.43 -12.37; Ni -4.04 -0.38 -12.35"}, "run_times": ["relaxations with the learned potential PET-MAD, which propose the guest's sites, 3 runs (96 to 144 atoms): 84 to 442 s each on 16 vCPUs (AMD EPYC).", "r²SCAN relaxation in our DFT code, 7 runs (96 to 144 atoms): 98 to 1,072 s each on 8 vCPUs (AMD EPYC).", "r²SCAN single point, with a search for lower electronic states, in our DFT code (96 atoms): 336 s on 8 vCPUs (AMD EPYC).", "r²SCAN single point, with a search for lower electronic states, in our DFT code, 6 runs (96 to 144 atoms): 22 to 49 s each on one H200.", "PBEsol stresses of the perfect crystal, for its lattice, in our DFT code (8 atoms): 54 s on 16 vCPUs (AMD EPYC).", "PBEsol single point, with a search for lower electronic states, in our DFT code, 2 runs (96 atoms): 165 to 233 s each on 8 vCPUs (AMD EPYC).", "RPBE stresses of the perfect crystal, for its lattice, in our DFT code (8 atoms): 49 s on 16 vCPUs (AMD EPYC).", "RPBE single point, with a search for lower electronic states, in our DFT code, 2 runs (96 atoms): 156 to 224 s each on 8 vCPUs (AMD EPYC).", "r²SCAN relaxation in our DFT code, 5 runs (144 atoms): 14 to 29 s each on one H200.", "r²SCAN relaxation in our DFT code, 3 runs (144 atoms): 17 to 32 s each on one H100.", "r²SCAN single point, with a search for lower electronic states, in our DFT code, 3 runs (144 atoms): 30 to 49 s each on one H100.", "PBEsol single point, with a search for lower electronic states, in our DFT code, 4 runs (144 atoms): 18 to 30 s each on one H200.", "PBEsol single point, with a search for lower electronic states, in our DFT code (144 atoms): 23 s on one H100.", "RPBE single point, with a search for lower electronic states, in our DFT code, 4 runs (144 atoms): 17 to 25 s each on one H200.", "RPBE single point, with a search for lower electronic states, in our DFT code (144 atoms): 23 s on one H100.", "r²SCAN single point, with a search for lower electronic states, in our DFT code (144 atoms): 649 s on 16 vCPUs (AMD EPYC)."]}